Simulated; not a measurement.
{"formula": "AgIrSbO6", "space_group": "P-31c", "property": "altermagnetism and spin splitting", "method": {"name": "r²SCAN", "program": "dft", "known_error": "Its classing of a given order agreed with a second analysis for all 137 antiferromagnets in our tests, so it is as sure as the calculated order and structure."}, "notes": ["These values belong to the calculated collinear order, which may well not be the real one, and another order would have others.", "The values leave out spin–orbit coupling.", "The remaining notes are on the crystal's structure and ground state.", "A non-collinear magnetic order, of which none was calculated, may be lower.", "Without a U, r²SCAN can turn an insulating oxide or halide with moments into a metal.", "The magnetic orders were compared without spin–orbit coupling, which is strong on Ir, and can change which is lowest.", "r²SCAN can give a metal moments that are too large, or that the real one lacks, and can choose the wrong order."], "caution": "The crystal's structure or ground state is in some doubt; see the notes after the results.", "structure": {"cell": {"a": 5.246, "c": 9.572}, "sites": [["Ag", "2b", 0, 0, 0], ["Ir", "2c", "1/3", "2/3", 0.25], ["Sb", "2d", "2/3", "1/3", 0.25], ["O", "12i", 0.0092, 0.3754, 0.1381]], "relaxed_in": "r²SCAN", "starting_structure": "a calculated one from the Alexandria database"}, "values": {"is_altermagnet": false, "largest_spin_moment_within_a_sphere_μB": 0.83}, "ground_state": {"method": "r²SCAN", "program": "dft", "energy_above_hull_meV_per_atom": 74, "magnetic_order": "antiferromagnetic"}, "notes_on_the_results": {"notes": ["In the calculated order, spins are opposed in 2/3 of the Ir–Ir pairs at 5.25 Å and in 2/3 at 5.66 Å. The real crystal's pattern can be another.", "It isn't an altermagnet, since a translation takes one spin's atoms to the other's, which makes the two spins' bands the same at every k-point. None of the orders that were searched is one.", "The remaining notes are on the crystal's structure and ground state.", "In its magnetic order, a distortion strains the crystal by up to 0.3% and shifts atoms by up to 0.02 Å, which is averaged out in the structure that is given."]}}